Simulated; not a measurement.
{"formula": "CsAlTe3", "space_group": "P2_1/c", "property": "orbital make-up of the electronic states", "method": {"name": "r²SCAN+rVV10, with Löwdin's projections of the states", "program": "our DFT code", "known_error": "In our tests on 61 crystals, our DFT code and VASP agreed within 0.05 eV on a centre and 1 point on a share nine times in ten, but another choice of orbitals often changes a share by 10 to 60% of itself, and typically moves a centre by 0.1 eV, or by 0.3 for an early metal's d and 0.7 for a metal's p."}, "notes": ["Our DFT code projects the states on free atoms' orbitals, made orthogonal by Löwdin's method, and our own script averages over energy, so counts and shares are approximate.", "A shell's centre is the mean energy of the middle 80% of its filled states, over all its element's atoms, and its marks are the means around their 10% and 90% points. Its count includes its share of the bonds, so a formally empty shell has one too.", "Energies are from the valence-band top, and states are counted down to −17 eV. A shell may have gaps between its marks, so its centre is a mean and needn't be a level. Weight in a distant band can pull a mark far out, and the centre too.", "The shares of the highest filled and the lowest empty state are means over any states that are degenerate with them. Those within 0.3 eV can differ, since a flatter band nearby can outweigh that state.", "The rest of the states lies in shells that aren't named, such as most elements' outer s, or in no orbital, as between the atoms. Most metals' empty p shells aren't projected on, so their neighbours' counts and shares take in part of that weight.", "The empty d shell of Cs isn't projected on, so the other atoms' shares take in part of that weight.", "These states are calculated without spin–orbit coupling, which would split Cs 5p and Te 5p.", "The remaining notes are on the crystal's structure and ground state.", "The gap in r²SCAN+rVV10 is typically 20 to 30% too narrow, by our tests."], "structure": {"cell": {"a": 8.08, "b": 13.905, "c": 7.183, "beta": 103.12}, "sites": [["Cs", "4e", 0.2392, 0.0794, 0.2067], ["Al", "4e", 0.3246, 0.7263, 0.3483], ["Te", "4e", 0.044, 0.6789, 0.8547], ["Te", "4e", 0.2248, 0.5687, 0.1546], ["Te", "4e", 0.49, 0.1676, 0.8261]], "relaxed_in": "r²SCAN+rVV10", "starting_structure": "a calculated one from the Materials Project"}, "values": {"filled_shells": {"Cs 5p": {"electrons_per_atom": 6.0, "centre_eV": -8.66, "lower_mark_eV": -8.7, "upper_mark_eV": -8.6}, "Al 3p": {"electrons_per_atom": 1.9, "centre_eV": null, "lower_mark_eV": null, "upper_mark_eV": -1.5}, "Te 5s": {"electrons_per_atom": 1.8, "centre_eV": -10.73, "lower_mark_eV": -12.3, "upper_mark_eV": -6.9}, "Te 5p": {"electrons_per_atom": 4.5, "centre_eV": -2.12, "lower_mark_eV": -4.5, "upper_mark_eV": -0.6}}, "shares_within_0.3_eV_of_the_valence_band_top_percent": {"Te 5p": 96, "Al 3p": 1, "the rest": 3}, "shares_within_0.3_eV_of_the_conduction_band_bottom_percent": {"Te 5p": 81, "Te 5s": 5, "Al 3p": 3, "the rest": 12}, "shares_of_the_highest_filled_state_percent": {"Te 5p": 98, "the rest": 2}, "shares_of_the_lowest_empty_state_percent": {"Te 5p": 77, "Te 5s": 5, "Al 3p": 5, "the rest": 13}}, "ground_state": {"method": "r²SCAN+rVV10", "program": "our DFT code", "energy_above_hull_meV_per_atom": 8, "magnetic_order": "none"}, "notes_on_the_results": {"notes": ["Part of Al 3p lies far down, among the s bands, which pull its lower mark down to −11.3 eV, and can pull its centre too, which comes out at −4.97 eV, so neither is given as a value.", "The highest energy at which Cs 5p holds most of the states is −8.57 eV, and the next band begins 3.15 eV above that."]}, "run_times": {"this_property": ["Our DFT code, r²SCAN+rVV10 single point with density of states (20 atoms, 48 k-points, 224-point k-mesh for the density of states): 89 s on 16 vCPUs (AMD EPYC)."]}}